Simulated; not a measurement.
{"formula": "CsSrMn2I8", "space_group": "P-3", "property": "relaxed structure and formation energy", "method": {"name": "r²SCAN+U+rVV10 (U = 1.7 eV on Mn)", "program": "dft", "known_error": "On oxides and halides with a U in our tests, it missed measured formation enthalpies by 0.03 eV per atom and volumes by 2% on average. Its competing phases and elements may have used any of our builds. Put on one zero, their energies agreed within 0.13 meV per atom in nine of ten, but about one magnetic run in fifty ended in another state."}, "notes": ["A learned potential took the relaxation's first steps, and DFT finished it. No distortion of lower symmetry was looked for, except any that an order of spins or orbitals brings, so the crystal may be unstable against one.", "The values with spin–orbit coupling rest on a further run, with no atom moved and the spins started along c. All the others leave it out.", "The hull is built from a list of measured and predicted phases of these elements, in the same method. Most of those were relaxed by a learned potential and then loosely by DFT, which in a few left the potential's cell as it was.", "The energies of the metals with a U, and of O₂, F₂ and Cl₂, each have a shift that is fitted to measured formation enthalpies.", "The states at the Fermi level are averaged over about 0.1 eV.", "A label such as I1 counts that element's sites, in the structure's order.", "The formation energy is relative to bcc Cs, fcc Sr (ferromagnetic in r²SCAN+rVV10, unlike the real metal; the moments lower that metal by about 8 meV per Sr atom), Mn's fitted energy and solid I₂.", "Our list of phases has no other structure of this formula, so none was compared.", "r²SCAN+U+rVV10 can choose the wrong magnetic order, or give one to a crystal that really has none."], "caution": "Some of these results are doubtful; see the notes after them.", "values": {"formation_energy_eV_per_atom": -1.121, "energy_above_hull_meV_per_atom": 107, "band_gap_eV": 0.0, "states_at_fermi_level_per_eV_per_atom": 0.62, "unenhanced_sommerfeld_coefficient_mJ_per_K2_per_mol_of_atoms": 1.46, "density_g_per_cm3": 4.29, "volume_Å3_per_atom": 43.36, "magnetic_order": "ferromagnetic", "kind_of_order_is_decided_in_this_method": false, "net_moment_μB_per_formula_unit": 9.0, "formation_energy_with_spin_orbit_eV_per_atom": -1.116, "band_gap_with_spin_orbit_eV": 0.0, "states_at_fermi_level_with_spin_orbit_per_eV_per_atom": 0.55, "dimensions_of_bonding": 3, "is_polar": false, "nearest_neighbours_Å": {"Mn–I": 2.66, "Sr–I": 3.24, "Cs–I": 4.27}, "neighbours": {"Cs": "12 I (6 at 4.27 and 6 at 4.28 Å) [CsI₁₂ cuboctahedron]", "Sr": "6 I at 3.24 Å [SrI₆ octahedron, angles 85 to 95°]", "Mn": "4 I (1 at 2.66 and 3 at 2.69 Å) [MnI₄ tetrahedron]", "I1": "1 Mn at 2.66 Å and 3 Cs at 4.28 Å", "I2": "1 Mn at 2.69 Å, 1 Sr at 3.24 Å and 1 Cs at 4.27 Å"}, "lowest_mixture_of_other_formulas": [{"formula": "MnI2", "space_group": "P-3m1", "share_of_atoms": 0.5, "formation_energy_eV_per_atom": -0.848, "structure_is_from": "the Materials Project"}, {"formula": "CsSr2I5", "space_group": "P2_1/c", "share_of_atoms": 0.333, "formation_energy_eV_per_atom": -1.937, "structure_is_from": "the Materials Project"}, {"formula": "CsI3", "space_group": "Pnma", "share_of_atoms": 0.167, "formation_energy_eV_per_atom": -0.954, "structure_is_from": "the Materials Project"}], "energy_above_that_mixture_meV_per_atom": 107}, "structure": {"cell": {"a": 7.419, "c": 10.914}, "sites": [["Cs", "1a", 0, 0, 0], ["Sr", "1b", 0, 0, 0.5], ["Mn", "2d", "1/3", "2/3", 0.2409], ["I", "2d", "1/3", "2/3", -0.0032], ["I", "6g", 0.0215, 0.3521, 0.6853]], "relaxed_in": "r²SCAN+U+rVV10 (U = 1.7 eV on Mn)", "before_relaxation": {"source": "a calculated one from the Alexandria database", "space_group": "P-3", "cell": {"a": 7.627, "c": 11.132}, "sites": [["Cs", "1a", 0, 0, 0], ["Sr", "1b", 0, 0, 0.5], ["Mn", "2d", "1/3", "2/3", 0.2448], ["I", "2d", "1/3", "2/3", 0.0104], ["I", "6g", 0.0048, 0.3431, 0.6842]]}}, "notes_on_the_results": {"notes": ["Through its 6 I, Sr shares corners with 6 Mn. Through its 4 I, Mn shares corners with 3 Sr. That count leaves out Cs.", "The magnetic order is undecided, since the lowest states are too close to rank with confidence.", "Occupations of the d shells' natural orbitals, out of 1 for each spin, with U = 1.7 eV on Mn: Mn, majority 1.00 × 2, 0.99, 0.98 × 2 and minority 0.09, 0.08 × 2, 0.04 × 2.", "The electrons with a U may settle in several states, and this is the lowest that a search found in this cell.", "Its Fermi level lies about 0.2 eV below a gap of about 3.3 eV, with 1 hole between them for every 12 atoms.", "The crystal comes out as a metal with its U, which suits insulators: a U favours moments, and an order of charges or orbitals that would open a gap can be missed."]}, "run_times": {"relaxation_and_ground_state": ["The learned potential PET-OMat, first guess at the structure, which DFT may not use (12 atoms): 8 s on 4 vCPUs (Intel Xeon).", "r²SCAN+U+rVV10 single point, 5 runs (12 atoms, spin-polarised): from 14 s (12 k-points, light settings) to 34 s (18 k-points) on 4 vCPUs (Intel Xeon), summing to 2.0 min.", "r²SCAN+U+rVV10 single point, 12 runs (spin-polarised, light settings): from 8 s (12 atoms, 4×4×4 k-mesh) to 1.8 min (48 atoms, 16 k-points) on 16 vCPUs (Intel Xeon), summing to 6.1 min.", "r²SCAN+U+rVV10 search for the lowest filling of the orbitals, 2 runs (12 atoms, 9 k-points, spin-polarised, light settings): 62 to 63 s each on 4 vCPUs (Intel Xeon).", "r²SCAN+U+rVV10 relaxation, 3 runs (spin-polarised): from 46 s (12 atoms, 192 k-points, 2 steps) to 1.9 min (24 atoms, 96 k-points, 4 steps) on 16 vCPUs (Intel Xeon), summing to 3.5 min.", "r²SCAN+U+rVV10 single point with band energies, 3 runs (12 atoms, 192 k-points, spin-polarised): from 31 s (bands at 45 k-points) to 92 s (bands at 88 k-points) on 16 vCPUs (Intel Xeon), summing to 2.8 min.", "r²SCAN+U+rVV10 single point with density of states (12 atoms, 48 k-points, 384-point k-mesh for the density of states, spin-polarised): 32 s on 16 vCPUs (Intel Xeon).", "r²SCAN+U+rVV10+SOC single point with density of states (12 atoms, 48 k-points, 384-point k-mesh for the density of states): 1.9 min on 16 vCPUs (Intel Xeon).", "Together these used 4.2 vCPU-hours."]}}